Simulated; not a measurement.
{"formula": "Ca2Fe(BO3)2", "space_group": "C2/m", "property": "Bader charges", "method": {"name": "r²SCAN+U (U = 2.5 eV on Fe), with Bader's analysis of the density", "program": "our DFT code", "known_error": "In our tests on over 100 crystals, our DFT code's and VASP's mean charges of an element differed by 0.01 e in the median, and by about 0.3 e at most, in perchlorates, where our DFT code's match a calculation with all the electrons."}, "notes": ["A Bader charge is not an oxidation state: in a salt it's usually smaller, and in an alloy it also counts how the atoms share the space.", "Our own script averages the atoms' charges, and gives any maximum of the density on a bond between two like atoms of a non-metal or metalloid to those atoms.", "The remaining notes are on the crystal's structure and ground state.", "In our tests on oxides, the gap in r²SCAN with a U missed measured ones by 0.5 eV on average, and was about as often too wide as too narrow.", "r²SCAN+U can choose the wrong magnetic order, or give one to a crystal that really has none."], "caution": "The crystal's structure or ground state is in some doubt; see the notes after the results.", "structure": {"cell": {"a": 8.726, "b": 5.104, "c": 5.86, "beta": 116.88}, "sites": [["Ca", "4i", 0.2019, 0, 0.6833], ["Fe", "2a", 0, 0, 0], ["B", "4i", 0.4535, 0, 0.2429], ["O", "4i", 0.2797, 0, 0.1375], ["O", "8j", 0.0474, 0.2691, 0.294]], "relaxed_in": "r²SCAN+U (U = 2.5 eV on Fe)", "starting_structure": "a guess, made by putting other elements into a known structure and scaling its cell"}, "values": {"mean_charges_e": {"Ca": 1.63, "Fe": 1.51, "B": 2.39, "O": -1.59}, "mean_basin_volumes_Å3": {"Ca": 11.6, "Fe": 9.2, "B": 1.5, "O": 13.5}}, "ground_state": {"method": "r²SCAN+U", "program": "our DFT code", "energy_above_hull_meV_per_atom": 29, "magnetic_order": "antiferromagnetic"}, "notes_on_the_results": {"notes": ["The remaining notes are on the crystal's structure and ground state.", "The lowest calculated mixture of competing phases rests on the fitted energy of Fe, with which that metal's compounds are usually off by 0.1 eV for each of its atoms, and seldom by over 0.3. Alloys and other metal-rich compounds of Fe are left out in r²SCAN+U, and one of them might lower the mixture."]}, "run_times": {"this_property": ["Our DFT code, r²SCAN+U single point with Bader charges (22 atoms, 192 k-points, spin-polarised): 56 s on 16 vCPUs (AMD EPYC)."]}}